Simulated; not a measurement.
{"step": "Ir(CH2CHCH2)3* → Ir(CH2CHCH2)2* + CH2CHCH2*", "face": "Ir(100)", "about": "Part of a network of reactions for the thermal atomic layer deposition of Ir on itself. The slab was cut from the crystal at rev-vdW-DF2's lattice (a = 3.859 Å), and is 7.7 Å thick, with its lowest 60% of atoms held. In rev-vdW-DF2 its surface energy is 22% above that of the lowest face that was tried, (111). In rev-vdW-DF2's tests of this slab with Cl, CO and an adatom, a finer k-mesh than the energies' moved an energy of adsorption by up to 0.009 eV (0.5%), a wider cell (where the site was the same) by 0.02 eV (0.9%), and more held layers by 0.06 eV (3.3%), where the percentages are of those energies' mean size. This face is as it was cut. A real clean Ir(100) takes on a denser, nearly hexagonal top layer, which many adsorbates undo, and which wasn't calculated.", "method": "Plane-wave PAW DFT in our DFT code. rev-vdW-DF2 made the structures and vibrations, from starts that learned potentials proposed, and r²SCAN+rVV10, optB88-vdW and RPBE are single points on those structures. optB88-vdW is close kin to rev-vdW-DF2, so their agreement shows little, and RPBE has no dispersion, so it binds large fragments too weakly. A star marks what is adsorbed. Each fragment is alone in its cell on a clean face, where a film that grows is crowded and rough. Energies are electronic, with no zero-point energy unless they say so. The slab is Ir125, with its lowest 75 atoms held, in a cell of 1.86 nm² by 27.5 Å, with a dipole correction. Its k-mesh is 2×2 shifted for structures and 3×3 shifted for energies, which are extrapolated from a Gaussian smearing of 0.2 eV. Each energy had a search for lower electronic states. rev-vdW-DF2's also tested for a magnet, and the other methods have spin only where it found one. Wavenumbers are with the slab held still, so by the reduced mass the stretch of a bond to one of its atoms is too low, by up to about half where that atom is much the lighter. Reactants and products are each at their lowest found, and apart, from runs that aren't among those timed here. For a metal complex that any cycle doses, a whole silane, H2, O2, O3 and N2O, that is only among the forms in which it lands from the gas. Free molecules and solids were relaxed in rev-vdW-DF2 too, in cells and meshes of their own, and each method has one cutoff for them and the slab. Atoms count as bonded within 1.22 times the sum of their covalent radii plus 0.1 Å, and hollows of different stacking aren't told apart.", "search": "The learned potential PET-MAD began 32 scans, and refined the lowest, which it also tried at 24 other places. Another learned potential climbed from 32 copies of the lowest tops. DFT tried 4 of the lowest paths, and a lower one may exist. Moves between sites and conformers are taken to be faster than the step. One calculator jumped between all these structures, which is the likely cause of any warning on its trajectory's energy.", "known_errors": ["Against 15 barriers of small molecules on Ru, Rh, Ir and NiAl, derived from measurements (three are those of functionals that match molecular beams, one of them RPBE), the mean absolute error was 0.41 eV (46% of the mean size) in rev-vdW-DF2, 0.50 (55%) in r²SCAN+rVV10, 0.35 (39%) in optB88-vdW and 0.16 (18%) in RPBE. On average rev-vdW-DF2 put the 7 from the gas 0.56 eV (77%) too low, the 5 splittings on the surface 0.29 eV (31%) too low and the 3 recombinations 0.28 eV (22%) too high. In rev-vdW-DF2, 29 differences between them of over 0.2 eV (0.87 on average) were 58% off, and 86% had the right sign. So rev-vdW-DF2 missed our pass mark (0.2 eV and 25%, with differences under 50% off and 85% right in sign). RPBE met it. Trends between faces are barely tested. No measured case had a halogen, a precursor or a large ligand, or was on Mo or a silicide.", "In all 26 whole reactions that were checked against tabulated enthalpies (of metal halides, carbonyls and RuO₄), all four methods put the way from the gaseous precursor to the film too far uphill, by a mean 1.6 to 1.9 eV a molecule (47% to 57% of the mean size). Their spread doesn't show this error, and how it's shared among the steps is unknown.", "A random 162 steps were searched again on PET-MAD alone, about three times as hard and from another seed. In rev-vdW-DF2 its top was over 0.1 eV lower (about 14% of a typical barrier) in 24, and that much higher in 11. Only 10 of the lower ones were converged saddles that lead to the products, and those were at most 0.5 eV lower.", "As a test of the program alone, VASP made r²SCAN+rVV10 single points on the same structures for 1099 steps of smaller fragments without spin. Its barriers differed from our DFT code's by a mean 0.004 eV (0.6% of their mean size), and by at most 0.03."], "outcome": "The top is a saddle that was converged on DFT's forces, with a negative curvature along its mode. DFT relaxations from its two sides gave the structures before and after it. Those could stop at 0.05 eV/Å, so either may be a shelf and no true minimum.", "top_above_the_reactants_eV": {"rev-vdW-DF2": 0.59, "r²SCAN+rVV10": 0.63, "optB88-vdW": 0.53, "RPBE": 0.47, "range": "0.16 eV, 29% of their mean size (0.10 eV without RPBE)"}, "top_above_the_free_molecule_eV": {"rev-vdW-DF2": -1.2, "r²SCAN+rVV10": -1.58, "optB88-vdW": -1.26, "RPBE": 0.27, "range": "1.85 eV, 172% of their mean size (0.38 eV without RPBE)", "signs": "differ, but only by RPBE's"}, "reaction_energy_eV": {"rev-vdW-DF2": -4.16, "r²SCAN+rVV10": -4.47, "optB88-vdW": -4.06, "RPBE": -3.19, "range": "1.28 eV, 32% of their mean size (0.41 eV without RPBE)", "signs": "agree"}, "rates": {"about": "By transition-state theory, at kT/h over the highest in free energy of the top and the two sides, with no tunnelling, diffusion or count of equivalent paths. Where two fragments meet, a constant is per site, and is to be multiplied by both coverages. The adsorbate's atoms vibrate harmonically on a rigid slab, with imaginary modes and those under 50 cm⁻¹ raised to that, which understates the entropy of what is loosely bound.", "°C": [200, 300, 400], "forward": {"rev-vdW-DF2_zero_point_change_to_the_top_eV": -0.01, "rev-vdW-DF2_prefactor_over_the_top_at_300_°C_per_s": "7.1e+12", "log10_rate_constant_per_s": {"rev-vdW-DF2": [6.7, 7.8, 8.6], "r²SCAN+rVV10": [6.2, 7.4, 8.3], "optB88-vdW": [7.3, 8.3, 9.0], "RPBE": [7.9, 8.8, 9.4], "range": [1.7, 1.4, 1.1], "range_without_RPBE": [1.1, 0.9, 0.7]}}, "backward": {"rev-vdW-DF2_zero_point_change_to_the_top_eV": 0.06, "rev-vdW-DF2_prefactor_over_the_top_at_300_°C_per_s": "4.1e+13", "log10_rate_constant_per_s": {"rev-vdW-DF2": [-37.6, -28.7, -22.4], "r²SCAN+rVV10": [-41.3, -31.7, -25.0], "optB88-vdW": [-35.8, -27.2, -21.1], "RPBE": [-26.0, -19.1, -14.2], "range": [15.3, 12.6, 10.8], "range_without_RPBE": [5.5, 4.5, 3.9]}}, "from_the_gas": {"about": "Of an ideal gas that is trapped at every collision, and then either leaves or takes this step, on 15 sites a nm².", "collisions_per_site_and_s_at_10_Pa": [4500.0, 4100.0, 3800.0], "log10_chance_per_collision": {"rev-vdW-DF2": [0.0, 0.0, 0.0], "r²SCAN+rVV10": [0.0, 0.0, 0.0], "optB88-vdW": [0.0, 0.0, 0.0], "RPBE": [-7.9, -7.4, -7.0], "range": [7.9, 7.4, 7.0], "range_without_RPBE": [0.0, 0.0, 0.0]}}}, "in_rev-vdW-DF2": {"apart": {"Ir(CH2CHCH2)3*": "C to 1 Ir (×3)", "Ir(CH2CHCH2)2*": "Ir to 4 Ir; C to 1 Ir (×4)", "CH2CHCH2*": "C to 1 Ir (×3)"}, "along_the_path": {"before": {"eV_against_the_top_on_the_structures_mesh": -0.59, "parting_Ir1–C5_Å": 2.46, "bonded": "C to 1 Ir (×3)"}, "top": {"eV_against_the_top_on_the_structures_mesh": 0.0, "parting_Ir1–C5_Å": 3.42, "bonded": "C to 1 Ir (×3)"}, "after": {"eV_against_the_top_on_the_structures_mesh": -3.52, "parting_Ir1–C5_Å": 4.98, "bonded": "Ir to 4 Ir; C to 1 Ir (×3)"}}, "at_the_top": {"bonds_to_the_slab_Å": {"C2–Ir(s)": [2.15], "C5–Ir(s)": [2.14], "C7–Ir(s)": [2.12]}, "own_bonds_Å": {"C2–C5": 1.49, "C5–C7": 1.5, "Ir1–C10": 2.19, "Ir1–C13": 2.12, "C10–C13": 1.41, "Ir1–C15": 2.08, "C13–C15": 1.44, "Ir1–C18": 2.2, "Ir1–C21": 2.14, "C18–C21": 1.41, "Ir1–C23": 2.1, "C21–C23": 1.44}, "bader_charge_e": 0.32, "bader_charges_e": {"Ir1": 0.52, "C2": -0.12, "C5": -0.1, "C7": -0.12, "C10": -0.14, "C13": -0.06, "C15": -0.06, "C18": -0.09, "C21": -0.1, "C23": -0.07}, "work_function_eV": {"clean": 5.81, "with_it": 4.01}, "d_band_centre_of_the_bonded_atoms_when_clean_eV": -2.03, "largest_move_of_a_slab_atom_Å": 0.07, "wavenumbers_cm-1": "28i 18 23 40 56 91 121 129 139 149 166 183 333 343 385 388 403 437 442 454 494 550 559 580 674 719 738 768 796 807 809 876 895 898 910 919 943 954 966 989 990 995 1012 1019 1027 1059 1125 1156 1164 1201 1209 1247 1347 1368 1370 1384 1439 1451 1459 1461 2729 2772 2929 2948 2949 2983 2995 2998 3007 3022 3071 3077 3085 3087 3122", "structure_Å": "Ir1 0.00 0.00 4.08; C2 -4.17 -0.34 2.09; H3 -4.80 0.44 2.56; H4 -4.35 -1.32 2.55; C5 -2.72 0.01 2.01; H6 -2.05 -0.67 2.58; C7 -2.33 1.45 2.05; H8 -3.04 2.11 2.58; H9 -1.30 1.59 2.45; C10 -1.83 0.73 5.03; H11 -2.79 0.24 4.81; H12 -1.80 1.80 4.84; C13 -0.94 0.16 5.96; H14 -1.15 -0.79 6.47; C15 0.38 0.74 5.99; H16 1.16 0.24 6.56; H17 0.49 1.83 5.92; C18 2.11 0.21 3.50; H19 2.31 0.84 2.63; H20 2.64 0.49 4.42; C21 1.65 -1.11 3.29; H22 1.51 -1.49 2.27; C23 1.06 -1.77 4.42; H24 0.49 -2.69 4.22; H25 1.56 -1.74 5.40; Ir(s) -4.88 -0.55 0.07; Ir(s) -2.18 -0.56 0.01; Ir(s) -2.18 2.15 0.05"}}, "notes": ["Ir(CH2CHCH2)3* is taken as it lands from the gas, with no full bond from its Ir to the slab. A form with one may be much lower, and may be the one in which it lands on another face.", "Whatever has over nine atoms other than H is in a wider cell than the rest. Each energy is taken against its own cell's clean slab."], "run_times": ["a search for a fragment's poses with the learned potential PET-MAD (150 atoms): 2,155 s on 16 vCPUs (Intel Xeon).", "a search for a step's saddles with the learned potential PET-MAD (150 atoms): 6,035 s on 16 vCPUs (Intel Xeon).", "rev-vdW-DF2 search for a saddle and its ends in our DFT code, with the learned potential PET-MAD choosing the steps, 3 runs (150 atoms): 2,744 to 21,719 s each on 16 vCPUs (AMD EPYC, Intel Xeon).", "rev-vdW-DF2 relaxation of a slab in our DFT code (125 atoms): 186 s on 16 vCPUs (Intel Xeon).", "a run of our DFT code that needed more memory, 2 runs (125 to 150 atoms): 365 to 498 s each on 16 vCPUs (Intel Xeon).", "rev-vdW-DF2 single point on a slab in our DFT code, with a search for lower electronic states, 2 runs (125 to 150 atoms): 582 to 1,316 s each on 32 vCPUs (AMD EPYC, Intel Xeon).", "r²SCAN+rVV10 single point on a slab in our DFT code, with a search for lower electronic states, 2 runs (125 to 150 atoms): 524 to 845 s each on 16 vCPUs (AMD EPYC, Intel Xeon).", "optB88-vdW single point on a slab in our DFT code, with a search for lower electronic states, 2 runs (125 to 150 atoms): 178 to 377 s each on 16 vCPUs (AMD EPYC, Intel Xeon).", "RPBE single point on a slab in our DFT code, with a search for lower electronic states, 2 runs (125 to 150 atoms): 165 to 261 s each on 16 vCPUs (AMD EPYC, Intel Xeon).", "rev-vdW-DF2 single point on a slab in our DFT code, with a search for lower electronic states (125 atoms): 92 s on 16 vCPUs (AMD EPYC).", "searches for saddles and their ends with a learned potential, and not DFT (150 atoms): 40 s on one shared H100.", "rev-vdW-DF2 relaxation of a held top in our DFT code, with the learned potential PET-MAD choosing the steps (150 atoms): 330 s on 16 vCPUs (AMD EPYC).", "rev-vdW-DF2 force constants of an adsorbate by finite differences in our DFT code, 5 runs (150 atoms): 1,734 to 2,533 s each on 16 vCPUs (AMD EPYC, Intel Xeon)."]}